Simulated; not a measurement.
{"series": "Selective deposition: each inhibitor on α-cristobalite SiO₂(101) with 4.9 OCH₃ per nm²", "what_changes": "the inhibitor", "about": "These values are gathered from the members' own records, and the series may have further members that aren't given here. A pair of members is compared in the methods that have both. The methods disagree on it if two put it in opposite orders, each by more than any stated margin, and it's otherwise too close to tell if one is within that margin. Signs are counted likewise. A percentage is null where the mean size is within the margin. Agreement between methods doesn't show that they're right.", "quantities": [{"quantity": "the whole molecule's adsorption energy, in eV", "methods_and_checks": ["Plane-wave PAW DFT on slabs in the DFT code. Learned potentials proposed the structures, r²SCAN+rVV10 converged them, and any other method is a single point on those. Energies have no zero-point terms. The fastest of the searched reactions is taken for each member, by transition-state theory at 250 °C and 10 Pa, so its sort can change along the series. No rate can exceed the gas's collisions with a site. A star marks what is bound to the surface, and an amorphous face is one small patch, whose sites may not be typical. A product can fall back until its by-product leaves, or until a further step uses it up, which is assumed to take a second. An H atom that splits off an arriving molecule on a metal is assumed not to return. This method's transition states missed our check against measurements: r²SCAN+rVV10 put 18 of 19, mostly of small molecules on silicon and metals, lower against the gas than experiments do, and was off by 0.38 eV on average (76% of their mean size, or 3.7 decades in a rate at 250 °C), and rev-vdW-DF2 by 0.30 eV (59%). A second check judged r²SCAN+rVV10's mean errors by pass marks that we fixed beforehand. Its measurements are mostly of small molecules, and its desorptions mostly of weakly bound ones, near 200 K. The 55 free-energy barriers to desorption from metals were 22% off, mostly too high, which passes, but is no better than guessing one value for all (rev-vdW-DF2 was 30% off, mostly too low, and misses). Without Au and Ag r²SCAN+rVV10's error is 32%, which would miss. The 31 on bare oxides and graphite were 18% off, which passes (rev-vdW-DF2 was 29% off, and misses). The 20 prefactors of desorption were 1.5 decades off, mostly too high, which only just passes, but is no better than guessing one value for all. The 16 free-energy barriers to a first reaction on metals were 26% off, mostly too low, which misses (rev-vdW-DF2 was 26% off, mostly too low, and misses). The 14 free-energy barriers to a layer's decomposition on metals were 51% off, mostly too high, which misses, and is no better than guessing one value for all (rev-vdW-DF2 was 50% off, and misses). The worst was four times too high, in a perfect layer that left its fragments no free site, and 3 more layers gave no value. The 10 chances that a precursor reacts at a collision were 4.2 decades off, too high in 8, which misses, and is no better than guessing one value for all (rev-vdW-DF2 was 4.0 decades off, too high in 8, and misses). About half of those references are our estimates from the dose that saturates a face, whereas the calculation is for its best site. The 12 chances that H₂ or CH₄ reacts at a collision with a metal were 1.6 decades off, too high in 12, which passes (rev-vdW-DF2 was 1.0 decades off, too high in 10, and passes). The 43 full layers' densities were 27% off, which misses. On metals the outcome was right for 42 of 43 molecules that react on heating, and 18 of 27 that leave whole, which misses. Another 5 of its slowest cases hadn't ended. No rate was checked for a precursor of Mo, Ru or Hf, on a native oxide, or for any precursor on a layer. These are calculated steps on ideal slabs, and no forecast of whether or where a film grows, even where the methods agree. A rule that we built on such steps called 22 of 50 published cases of selective deposition rightly (44%), where always saying “no selectivity” gets 25."], "members": [{"member": "BuSH [butanethiol]", "r²SCAN+rVV10": -0.51, "rev-vdW-DF2": -0.41, "optB88-vdW": -0.62, "HSE06-D3(BJ)": -0.51, "ωB97M-V": -0.55}, {"member": "SiMe₃(NMe₂) [(dimethylamino)trimethylsilane]", "note": "The search for poses also met a reacted state (SiMe₃(NMe₂) → SiC₃H₉* + C₂H₆N(CH₃)*, with what it took from the face in brackets) at about -1.6 eV in r²SCAN+rVV10, below the bound molecule and every product on the surface that is given. No path to it is given, so the molecule may be held more firmly than these values and rates suggest.", "r²SCAN+rVV10": -0.48, "rev-vdW-DF2": -0.38, "optB88-vdW": -0.64, "HSE06-D3(BJ)": -0.49, "ωB97M-V": -0.54}, {"member": "aniline", "r²SCAN+rVV10": -0.64, "rev-vdW-DF2": -0.56, "optB88-vdW": -0.74, "HSE06-D3(BJ)": -0.65, "ωB97M-V": -0.65}], "agreement": {"margin": 0.03, "all methods": {"on_each_member's_sign": {"agree": 3, "disagree": 0}, "on_each_pair's_order": {"agree": 2, "disagree": 0, "too_close_to_tell": 1}}, "rev-vdW-DF2 against r²SCAN+rVV10": {"on_each_member's_sign": {"agree": 3, "disagree": 0}, "on_each_pair's_order": {"agree": 2, "disagree": 0, "too_close_to_tell": 1}, "mean_difference": 0.0933, "mean_absolute_difference_as_percent_of_the_mean_size": 17.2, "mean_absolute_difference_in_changes_between_members_as_percent_of_their_mean_size": 12.5}, "optB88-vdW against r²SCAN+rVV10": {"on_each_member's_sign": {"agree": 3, "disagree": 0}, "on_each_pair's_order": {"agree": 2, "disagree": 0, "too_close_to_tell": 1}, "mean_difference": -0.123, "mean_absolute_difference_as_percent_of_the_mean_size": 22.7, "mean_absolute_difference_in_changes_between_members_as_percent_of_their_mean_size": 37.5}, "HSE06-D3(BJ) against r²SCAN+rVV10": {"on_each_member's_sign": {"agree": 3, "disagree": 0}, "on_each_pair's_order": {"agree": 2, "disagree": 0, "too_close_to_tell": 1}, "mean_difference": -0.00667, "mean_absolute_difference_as_percent_of_the_mean_size": 1.2, "mean_absolute_difference_in_changes_between_members_as_percent_of_their_mean_size": 6.3}, "ωB97M-V against r²SCAN+rVV10": {"on_each_member's_sign": {"agree": 3, "disagree": 0}, "on_each_pair's_order": {"agree": 2, "disagree": 0, "too_close_to_tell": 1}, "mean_difference": -0.0367, "mean_absolute_difference_as_percent_of_the_mean_size": 6.7, "mean_absolute_difference_in_changes_between_members_as_percent_of_their_mean_size": 31.3}}}, {"quantity": "the energy of the fastest reaction's top, from the reactants, in eV", "methods_and_checks": ["Plane-wave PAW DFT on slabs in the DFT code. Learned potentials proposed the structures, r²SCAN+rVV10 converged them, and any other method is a single point on those. Energies have no zero-point terms. The fastest of the searched reactions is taken for each member, by transition-state theory at 250 °C and 10 Pa, so its sort can change along the series. No rate can exceed the gas's collisions with a site. A star marks what is bound to the surface, and an amorphous face is one small patch, whose sites may not be typical. A product can fall back until its by-product leaves, or until a further step uses it up, which is assumed to take a second. An H atom that splits off an arriving molecule on a metal is assumed not to return. This method's transition states missed our check against measurements: r²SCAN+rVV10 put 18 of 19, mostly of small molecules on silicon and metals, lower against the gas than experiments do, and was off by 0.38 eV on average (76% of their mean size, or 3.7 decades in a rate at 250 °C), and rev-vdW-DF2 by 0.30 eV (59%). A second check judged r²SCAN+rVV10's mean errors by pass marks that we fixed beforehand. Its measurements are mostly of small molecules, and its desorptions mostly of weakly bound ones, near 200 K. The 55 free-energy barriers to desorption from metals were 22% off, mostly too high, which passes, but is no better than guessing one value for all (rev-vdW-DF2 was 30% off, mostly too low, and misses). Without Au and Ag r²SCAN+rVV10's error is 32%, which would miss. The 31 on bare oxides and graphite were 18% off, which passes (rev-vdW-DF2 was 29% off, and misses). The 20 prefactors of desorption were 1.5 decades off, mostly too high, which only just passes, but is no better than guessing one value for all. The 16 free-energy barriers to a first reaction on metals were 26% off, mostly too low, which misses (rev-vdW-DF2 was 26% off, mostly too low, and misses). The 14 free-energy barriers to a layer's decomposition on metals were 51% off, mostly too high, which misses, and is no better than guessing one value for all (rev-vdW-DF2 was 50% off, and misses). The worst was four times too high, in a perfect layer that left its fragments no free site, and 3 more layers gave no value. The 10 chances that a precursor reacts at a collision were 4.2 decades off, too high in 8, which misses, and is no better than guessing one value for all (rev-vdW-DF2 was 4.0 decades off, too high in 8, and misses). About half of those references are our estimates from the dose that saturates a face, whereas the calculation is for its best site. The 12 chances that H₂ or CH₄ reacts at a collision with a metal were 1.6 decades off, too high in 12, which passes (rev-vdW-DF2 was 1.0 decades off, too high in 10, and passes). The 43 full layers' densities were 27% off, which misses. On metals the outcome was right for 42 of 43 molecules that react on heating, and 18 of 27 that leave whole, which misses. Another 5 of its slowest cases hadn't ended. No rate was checked for a precursor of Mo, Ru or Hf, on a native oxide, or for any precursor on a layer. These are calculated steps on ideal slabs, and no forecast of whether or where a film grows, even where the methods agree. A rule that we built on such steps called 22 of 50 published cases of selective deposition rightly (44%), where always saying “no selectivity” gets 25."], "members": [{"member": "BuSH [butanethiol]", "note": "OMe* + BuSH → SBu* + MeOH.", "r²SCAN+rVV10": 1.39, "rev-vdW-DF2": 1.43, "optB88-vdW": 1.28, "HSE06-D3(BJ)": 1.37, "ωB97M-V": 1.39}, {"member": "SiMe₃(NMe₂) [(dimethylamino)trimethylsilane]", "note": "OMe* + SiMe₃(NMe₂) → NMe₂* + SiMe₃(OMe). The search for poses also met a reacted state (SiMe₃(NMe₂) → SiC₃H₉* + C₂H₆N(CH₃)*, with what it took from the face in brackets) at about -1.6 eV in r²SCAN+rVV10, below the bound molecule and every product on the surface that is given. No path to it is given, so the molecule may be held more firmly than these values and rates suggest.", "r²SCAN+rVV10": 1.23, "rev-vdW-DF2": 1.47, "optB88-vdW": 1.19, "HSE06-D3(BJ)": 1.42, "ωB97M-V": 1.09}, {"member": "aniline", "note": "OMe* + aniline → NHPh* + MeOH.", "r²SCAN+rVV10": 1.31, "rev-vdW-DF2": 1.4, "optB88-vdW": 1.24, "HSE06-D3(BJ)": 1.4, "ωB97M-V": 1.37}], "agreement": {"margin": 0.03, "all methods": {"on_each_member's_sign": {"agree": 3, "disagree": 0}, "on_each_pair's_order": {"agree": 0, "disagree": 2, "too_close_to_tell": 1}}, "rev-vdW-DF2 against r²SCAN+rVV10": {"on_each_member's_sign": {"agree": 3, "disagree": 0}, "on_each_pair's_order": {"agree": 0, "disagree": 2, "too_close_to_tell": 1}, "mean_difference": 0.123, "mean_absolute_difference_as_percent_of_the_mean_size": 9.4, "mean_absolute_difference_in_changes_between_members_as_percent_of_their_mean_size": 125.0}, "optB88-vdW against r²SCAN+rVV10": {"on_each_member's_sign": {"agree": 3, "disagree": 0}, "on_each_pair's_order": {"agree": 3, "disagree": 0}, "mean_difference": -0.0733, "mean_absolute_difference_as_percent_of_the_mean_size": 5.6, "mean_absolute_difference_in_changes_between_members_as_percent_of_their_mean_size": 43.7}, "HSE06-D3(BJ) against r²SCAN+rVV10": {"on_each_member's_sign": {"agree": 3, "disagree": 0}, "on_each_pair's_order": {"agree": 0, "disagree": 1, "too_close_to_tell": 2}, "mean_difference": 0.0867, "mean_absolute_difference_as_percent_of_the_mean_size": 7.6, "mean_absolute_difference_in_changes_between_members_as_percent_of_their_mean_size": 131.2}, "ωB97M-V against r²SCAN+rVV10": {"on_each_member's_sign": {"agree": 3, "disagree": 0}, "on_each_pair's_order": {"agree": 2, "disagree": 0, "too_close_to_tell": 1}, "mean_difference": -0.0267, "mean_absolute_difference_as_percent_of_the_mean_size": 5.1, "mean_absolute_difference_in_changes_between_members_as_percent_of_their_mean_size": 125.0}}}, {"quantity": "the fastest reaction's barrier from the bound molecule, in eV", "methods_and_checks": ["Plane-wave PAW DFT on slabs in the DFT code. Learned potentials proposed the structures, r²SCAN+rVV10 converged them, and any other method is a single point on those. Energies have no zero-point terms. The fastest of the searched reactions is taken for each member, by transition-state theory at 250 °C and 10 Pa, so its sort can change along the series. No rate can exceed the gas's collisions with a site. A star marks what is bound to the surface, and an amorphous face is one small patch, whose sites may not be typical. A product can fall back until its by-product leaves, or until a further step uses it up, which is assumed to take a second. An H atom that splits off an arriving molecule on a metal is assumed not to return. This method's transition states missed our check against measurements: r²SCAN+rVV10 put 18 of 19, mostly of small molecules on silicon and metals, lower against the gas than experiments do, and was off by 0.38 eV on average (76% of their mean size, or 3.7 decades in a rate at 250 °C), and rev-vdW-DF2 by 0.30 eV (59%). A second check judged r²SCAN+rVV10's mean errors by pass marks that we fixed beforehand. Its measurements are mostly of small molecules, and its desorptions mostly of weakly bound ones, near 200 K. The 55 free-energy barriers to desorption from metals were 22% off, mostly too high, which passes, but is no better than guessing one value for all (rev-vdW-DF2 was 30% off, mostly too low, and misses). Without Au and Ag r²SCAN+rVV10's error is 32%, which would miss. The 31 on bare oxides and graphite were 18% off, which passes (rev-vdW-DF2 was 29% off, and misses). The 20 prefactors of desorption were 1.5 decades off, mostly too high, which only just passes, but is no better than guessing one value for all. The 16 free-energy barriers to a first reaction on metals were 26% off, mostly too low, which misses (rev-vdW-DF2 was 26% off, mostly too low, and misses). The 14 free-energy barriers to a layer's decomposition on metals were 51% off, mostly too high, which misses, and is no better than guessing one value for all (rev-vdW-DF2 was 50% off, and misses). The worst was four times too high, in a perfect layer that left its fragments no free site, and 3 more layers gave no value. The 10 chances that a precursor reacts at a collision were 4.2 decades off, too high in 8, which misses, and is no better than guessing one value for all (rev-vdW-DF2 was 4.0 decades off, too high in 8, and misses). About half of those references are our estimates from the dose that saturates a face, whereas the calculation is for its best site. The 12 chances that H₂ or CH₄ reacts at a collision with a metal were 1.6 decades off, too high in 12, which passes (rev-vdW-DF2 was 1.0 decades off, too high in 10, and passes). The 43 full layers' densities were 27% off, which misses. On metals the outcome was right for 42 of 43 molecules that react on heating, and 18 of 27 that leave whole, which misses. Another 5 of its slowest cases hadn't ended. No rate was checked for a precursor of Mo, Ru or Hf, on a native oxide, or for any precursor on a layer. These are calculated steps on ideal slabs, and no forecast of whether or where a film grows, even where the methods agree. A rule that we built on such steps called 22 of 50 published cases of selective deposition rightly (44%), where always saying “no selectivity” gets 25."], "members": [{"member": "BuSH [butanethiol]", "note": "OMe* + BuSH → SBu* + MeOH.", "r²SCAN+rVV10": 1.89, "rev-vdW-DF2": 1.84, "optB88-vdW": 1.9, "HSE06-D3(BJ)": 1.87, "ωB97M-V": 1.93}, {"member": "SiMe₃(NMe₂) [(dimethylamino)trimethylsilane]", "note": "OMe* + SiMe₃(NMe₂) → NMe₂* + SiMe₃(OMe). The search for poses also met a reacted state (SiMe₃(NMe₂) → SiC₃H₉* + C₂H₆N(CH₃)*, with what it took from the face in brackets) at about -1.6 eV in r²SCAN+rVV10, below the bound molecule and every product on the surface that is given. No path to it is given, so the molecule may be held more firmly than these values and rates suggest.", "r²SCAN+rVV10": 1.72, "rev-vdW-DF2": 1.84, "optB88-vdW": 1.83, "HSE06-D3(BJ)": 1.91, "ωB97M-V": 1.64}, {"member": "aniline", "note": "OMe* + aniline → NHPh* + MeOH.", "r²SCAN+rVV10": 1.95, "rev-vdW-DF2": 1.96, "optB88-vdW": 1.98, "HSE06-D3(BJ)": 2.06, "ωB97M-V": 2.02}], "agreement": {"margin": 0.03, "all methods": {"on_each_member's_sign": {"agree": 3, "disagree": 0}, "on_each_pair's_order": {"agree": 2, "disagree": 1}}, "rev-vdW-DF2 against r²SCAN+rVV10": {"on_each_member's_sign": {"agree": 3, "disagree": 0}, "on_each_pair's_order": {"agree": 2, "disagree": 0, "too_close_to_tell": 1}, "mean_difference": 0.0267, "mean_absolute_difference_as_percent_of_the_mean_size": 3.2, "mean_absolute_difference_in_changes_between_members_as_percent_of_their_mean_size": 73.9}, "optB88-vdW against r²SCAN+rVV10": {"on_each_member's_sign": {"agree": 3, "disagree": 0}, "on_each_pair's_order": {"agree": 3, "disagree": 0}, "mean_difference": 0.05, "mean_absolute_difference_as_percent_of_the_mean_size": 2.7, "mean_absolute_difference_in_changes_between_members_as_percent_of_their_mean_size": 43.5}, "HSE06-D3(BJ) against r²SCAN+rVV10": {"on_each_member's_sign": {"agree": 3, "disagree": 0}, "on_each_pair's_order": {"agree": 2, "disagree": 1}, "mean_difference": 0.0933, "mean_absolute_difference_as_percent_of_the_mean_size": 5.8, "mean_absolute_difference_in_changes_between_members_as_percent_of_their_mean_size": 91.3}, "ωB97M-V against r²SCAN+rVV10": {"on_each_member's_sign": {"agree": 3, "disagree": 0}, "on_each_pair's_order": {"agree": 3, "disagree": 0}, "mean_difference": 0.01, "mean_absolute_difference_as_percent_of_the_mean_size": 3.4, "mean_absolute_difference_in_changes_between_members_as_percent_of_their_mean_size": 65.2}}}, {"quantity": "the fastest reaction's effective free-energy barrier G at 250 °C and 10 Pa, in eV, such that its rate for a site is (kT/h) exp(−G/kT)", "methods_and_checks": ["Plane-wave PAW DFT on slabs in the DFT code. Learned potentials proposed the structures, r²SCAN+rVV10 converged them, and any other method is a single point on those. Energies have no zero-point terms. The fastest of the searched reactions is taken for each member, by transition-state theory at 250 °C and 10 Pa, so its sort can change along the series. No rate can exceed the gas's collisions with a site. A star marks what is bound to the surface, and an amorphous face is one small patch, whose sites may not be typical. A product can fall back until its by-product leaves, or until a further step uses it up, which is assumed to take a second. An H atom that splits off an arriving molecule on a metal is assumed not to return. This method's transition states missed our check against measurements: r²SCAN+rVV10 put 18 of 19, mostly of small molecules on silicon and metals, lower against the gas than experiments do, and was off by 0.38 eV on average (76% of their mean size, or 3.7 decades in a rate at 250 °C), and rev-vdW-DF2 by 0.30 eV (59%). A second check judged r²SCAN+rVV10's mean errors by pass marks that we fixed beforehand. Its measurements are mostly of small molecules, and its desorptions mostly of weakly bound ones, near 200 K. The 55 free-energy barriers to desorption from metals were 22% off, mostly too high, which passes, but is no better than guessing one value for all (rev-vdW-DF2 was 30% off, mostly too low, and misses). Without Au and Ag r²SCAN+rVV10's error is 32%, which would miss. The 31 on bare oxides and graphite were 18% off, which passes (rev-vdW-DF2 was 29% off, and misses). The 20 prefactors of desorption were 1.5 decades off, mostly too high, which only just passes, but is no better than guessing one value for all. The 16 free-energy barriers to a first reaction on metals were 26% off, mostly too low, which misses (rev-vdW-DF2 was 26% off, mostly too low, and misses). The 14 free-energy barriers to a layer's decomposition on metals were 51% off, mostly too high, which misses, and is no better than guessing one value for all (rev-vdW-DF2 was 50% off, and misses). The worst was four times too high, in a perfect layer that left its fragments no free site, and 3 more layers gave no value. The 10 chances that a precursor reacts at a collision were 4.2 decades off, too high in 8, which misses, and is no better than guessing one value for all (rev-vdW-DF2 was 4.0 decades off, too high in 8, and misses). About half of those references are our estimates from the dose that saturates a face, whereas the calculation is for its best site. The 12 chances that H₂ or CH₄ reacts at a collision with a metal were 1.6 decades off, too high in 12, which passes (rev-vdW-DF2 was 1.0 decades off, too high in 10, and passes). The 43 full layers' densities were 27% off, which misses. On metals the outcome was right for 42 of 43 molecules that react on heating, and 18 of 27 that leave whole, which misses. Another 5 of its slowest cases hadn't ended. No rate was checked for a precursor of Mo, Ru or Hf, on a native oxide, or for any precursor on a layer. These are calculated steps on ideal slabs, and no forecast of whether or where a film grows, even where the methods agree. A rule that we built on such steps called 22 of 50 published cases of selective deposition rightly (44%), where always saying “no selectivity” gets 25."], "members": [{"member": "BuSH [butanethiol]", "note": "OMe* + BuSH → SBu* + MeOH. In r²SCAN+rVV10 that rate is 10^-16.6 s⁻¹.", "r²SCAN+rVV10": 3.08, "rev-vdW-DF2": 3.11, "optB88-vdW": 2.97, "HSE06-D3(BJ)": 3.06, "ωB97M-V": 3.07}, {"member": "SiMe₃(NMe₂) [(dimethylamino)trimethylsilane]", "note": "OMe* + SiMe₃(NMe₂) → NMe₂* + SiMe₃(OMe). In r²SCAN+rVV10 that rate is 10^-17.8 s⁻¹. The search for poses also met a reacted state (SiMe₃(NMe₂) → SiC₃H₉* + C₂H₆N(CH₃)*, with what it took from the face in brackets) at about -1.6 eV in r²SCAN+rVV10, below the bound molecule and every product on the surface that is given. No path to it is given, so the molecule may be held more firmly than these values and rates suggest.", "r²SCAN+rVV10": 3.21, "rev-vdW-DF2": 3.44, "optB88-vdW": 3.16, "HSE06-D3(BJ)": 3.39, "ωB97M-V": 3.06}, {"member": "aniline", "note": "OMe* + aniline → NHPh* + MeOH. In r²SCAN+rVV10 that rate is 10^-14.7 s⁻¹.", "r²SCAN+rVV10": 2.88, "rev-vdW-DF2": 2.97, "optB88-vdW": 2.81, "HSE06-D3(BJ)": 2.97, "ωB97M-V": 2.94}], "agreement": {"margin": 0.05, "all methods": {"on_each_member's_sign": {"agree": 3, "disagree": 0}, "on_each_pair's_order": {"agree": 2, "disagree": 0, "too_close_to_tell": 1}}, "rev-vdW-DF2 against r²SCAN+rVV10": {"on_each_member's_sign": {"agree": 3, "disagree": 0}, "on_each_pair's_order": {"agree": 3, "disagree": 0}, "mean_difference": 0.117, "mean_absolute_difference_as_percent_of_the_mean_size": 3.8, "mean_absolute_difference_in_changes_between_members_as_percent_of_their_mean_size": 60.6}, "optB88-vdW against r²SCAN+rVV10": {"on_each_member's_sign": {"agree": 3, "disagree": 0}, "on_each_pair's_order": {"agree": 3, "disagree": 0}, "mean_difference": -0.0767, "mean_absolute_difference_as_percent_of_the_mean_size": 2.5, "mean_absolute_difference_in_changes_between_members_as_percent_of_their_mean_size": 18.2}, "HSE06-D3(BJ) against r²SCAN+rVV10": {"on_each_member's_sign": {"agree": 3, "disagree": 0}, "on_each_pair's_order": {"agree": 3, "disagree": 0}, "mean_difference": 0.0833, "mean_absolute_difference_as_percent_of_the_mean_size": 3.2, "mean_absolute_difference_in_changes_between_members_as_percent_of_their_mean_size": 60.6}, "ωB97M-V against r²SCAN+rVV10": {"on_each_member's_sign": {"agree": 3, "disagree": 0}, "on_each_pair's_order": {"agree": 2, "disagree": 0, "too_close_to_tell": 1}, "mean_difference": -0.0333, "mean_absolute_difference_as_percent_of_the_mean_size": 2.4, "mean_absolute_difference_in_changes_between_members_as_percent_of_their_mean_size": 63.6}}}]}